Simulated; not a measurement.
{"formula": "Ba2TaNbO6", "space_group": "Fm-3m", "property": "orbital make-up of the electronic states", "method": {"name": "r²SCAN, with Löwdin's projections of the states", "program": "our DFT code", "known_error": "In our tests on 61 crystals, our DFT code and VASP agreed within 0.05 eV on a centre and 1 point on a share nine times in ten, but another choice of orbitals often changes a share by 10 to 60% of itself, and typically moves a centre by 0.1 eV, or by 0.3 for an early metal's d and 0.7 for a metal's p."}, "notes": ["Our DFT code projects the states on free atoms' orbitals, made orthogonal by Löwdin's method, and our own script averages over energy, so counts and shares are approximate.", "A shell's centre is the mean energy of the middle 80% of its filled states, over all its element's atoms, and its marks are the means around their 10% and 90% points. Its count includes its share of the bonds, so a formally empty shell has one too.", "What a shell has below the lowest energy that is counted, as in the 2s bands of N, O and F, is left out, so its count can be short.", "Energies are from the Fermi level, and states are counted down to −12 eV, or −17 for Ba 5p. A shell may have gaps between its marks, so its centre is a mean and needn't be a level. Weight in a distant band can pull a mark far out, and the centre too.", "Densities of states are of both spins, and are converged to about 5%, except beside narrow peaks and in dips. Those at the Fermi level are averaged over about 0.1 eV, so beside a steep edge they take in its tail.", "The rest of the states lies in shells that aren't named, such as most elements' outer s, or in no orbital, as between the atoms. Most metals' empty p shells aren't projected on, so their neighbours' counts and shares take in part of that weight.", "The empty d shell of Ba is projected on for the shares, and not for the counts.", "The d shell of Ba is wide enough to take in part of the neighbours' states, so its weight at the Fermi level can be too high.", "These states are calculated without spin–orbit coupling, which would split Ba 5p and Ta 5d.", "The remaining notes are on the crystal's structure and ground state.", "Without a U, r²SCAN can turn an insulating oxide or halide with moments into a metal.", "r²SCAN can give a metal moments that are too large, or that the real one lacks, and can choose the wrong order."], "caution": "The crystal's structure or ground state is in some doubt; see the notes after the results.", "structure": {"cell": {"a": 8.198}, "sites": [["Ba", "8c", 0.25, 0.25, 0.25], ["Ta", "4a", 0, 0, 0], ["Nb", "4b", 0.5, 0.5, 0.5], ["O", "24e", 0.2474, 0, 0]], "relaxed_in": "r²SCAN", "starting_structure": "a calculated one from the Alexandria database"}, "values": {"filled_shells": {"Ba 5p": {"electrons_per_atom": 5.9, "centre_eV": -14.2, "lower_mark_eV": -14.5, "upper_mark_eV": -12.6}, "Ta 5d": {"electrons_per_atom": 2.7, "centre_eV": -5.8, "lower_mark_eV": -8.2, "upper_mark_eV": -0.4}, "Nb 4d": {"electrons_per_atom": 3.0, "centre_eV": -4.71, "lower_mark_eV": -8.2, "upper_mark_eV": -0.2}, "O 2p": {"electrons_per_atom": 5.0, "centre_eV": -5.96, "lower_mark_eV": -7.9, "upper_mark_eV": -4.6}}, "states_at_the_fermi_level_per_eV_per_atom": 0.29, "mean_states_per_eV_per_atom_in_ranges_from_the_fermi_level": {"−1.5 to 0 eV": 0.13, "−0.3 to 0 eV": 0.27, "0 to 0.3 eV": 0.27, "0 to 1.5 eV": 0.32}, "shares_at_the_fermi_level_percent": {"Nb 4d": 55, "Ta 5d": 25, "O 2p": 14, "Ba 5d": 4, "the rest": 2}, "states_at_the_fermi_level_per_eV_per_atom_of_its_element": {"Ba 5d": 0.061, "Ta 5d": 0.7, "Nb 4d": 1.59, "O 2p": 0.065}}, "ground_state": {"method": "r²SCAN", "program": "our DFT code", "energy_above_hull_meV_per_atom": 18, "magnetic_order": "antiferromagnetic", "kind_of_order_is_decided_in_this_method": false}, "notes_on_the_results": {"notes": ["Within 1.5 eV of the Fermi level the density of states, per eV and atom and averaged over about 0.1 eV, is highest (0.51) at +0.80 eV. It stays above half of that from +0.48 to +1.13 eV. Unaveraged, it is under 0.002, as in a gap or a very light band, from about −4.07 to −1.12 eV.", "The remaining notes are on the crystal's structure and ground state.", "The magnetic order is undecided, since the lowest states are too close to rank with confidence."]}, "run_times": {"this_property": ["Our DFT code, r²SCAN single point with density of states, 4 runs (20 atoms, 1,152-point k-mesh for the density of states, spin-polarised): from 59 s (180 k-points) to 2.4 min (567 k-points) on 16 vCPUs (AMD EPYC), summing to 6.7 min.", "Of these, the runs added for the analysis of the shells (methods run: r²SCAN) used 43 vCPU-minutes.", "Of these, the runs added for the analysis of the Fermi level (methods run: r²SCAN) used 64 vCPU-minutes.", "A calculation may also rest on runs that weren't added for it."]}}